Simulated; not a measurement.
{"formula": "BaZnPF", "space_group": "P4/nmm", "property": "point defect", "of": {"defect": "O on F's site"}, "method": {"name": "r²SCAN supercell at one k-point, searched from several starting structures in PBEsol, corrected for its size, and set against HSE06's band edges", "program": "VASP 6.6.1, with our DFT code for the band edges and the permittivity, and pydefect 0.10.1 for the correction", "known_error": "Twenty-four acceptors' levels were 0.26 eV from measured ones on average, and mostly too deep; formation energies were 0.5 eV off for Schottky and Frenkel pairs, nearly all in halides, and a like calculation of neutral oxygen vacancies was 0.8 eV off."}, "notes": ["Charges from +1 to −1 were calculated, in a supercell of 64 atoms whose images lie 11.7 Å apart. There, at one mean-value k-point, away from Γ, VASP relaxed eight defect structures with PBEsol, and then, with r²SCAN, the best at each charge that the defect held. A relaxation stops, often at its first step in the second functional, once it is predicted to gain under 4 meV more in the first or 8 meV in the second, and that gain is counted. One that runs out of steps may have up to 50 meV left. The size correction (after Kumagai and Oba) uses a static permittivity of 12.8 to 17.4 by axis.", "F₂ and O₂ are taken as no richer than at 1000 K and 1 bar, and all else is at 0 K.", "Only the nearest neighbours are listed, so longer bonds may be left out."], "values": {"host_band_gap_eV": 1.23, "stable_charges": [0, -1], "transition_levels": [{"charges": "0/-1", "above_valence_band_eV": 0.05, "below_conduction_band_eV": 1.18, "kind": "shallow acceptor"}], "formation_energy_with_fermi_level_at_valence_band_top_eV": {"0": 1.85, "-1": 1.9}, "formation_energy_with_fermi_level_in_mid_gap_eV": 1.29, "growth_for_these_energies": {"favours_the_defect": "most", "chemical_potentials_from_elements_at_0_K_eV": {"O": -4.27, "F": -5.62}, "in_equilibrium_with": ["solid BaZn₂P₂ (structure by analogy)", "solid BaZn₁₃ from the Materials Project", "solid Ba₂ZnP₂ (structure by analogy)", "solid Ba₅(PO₄)₃F from the Materials Project"]}}, "structure": {"origin_choice": 2, "cell": {"a": 4.141, "c": 9.497}, "sites": [["Ba", "2c", 0.25, 0.25, 0.3312], ["Zn", "2a", 0.75, 0.25, 0], ["P", "2c", 0.25, 0.25, 0.8531], ["F", "2b", 0.75, 0.25, 0.5]], "relaxed_in": "r²SCAN", "starting_structure": "a measured one from the Crystallography Open Database"}, "ground_state": {"method": "r²SCAN", "program": "our DFT code", "energy_above_hull_meV_per_atom": 0, "magnetic_order": "none"}, "notes_on_the_results": {"notes": ["Aligned by the mean electrostatic potential, HSE06's valence-band top lies 0.29 eV below r²SCAN's, and its conduction-band bottom 0.20 eV above r²SCAN's, whose gap is 0.74 eV with the supercell's settings. Unless it is said below, a deep level stays put while those edges move, so its depth changes by that edge's shift.", "The level (0/−1) is shallow: no deeper state of its hole was found by a search that began in PBEsol, and a hydrogen-like model with a calculated band mass of 0.86 free-electron masses binds it by roughly 0.047 eV.", "At a charge of −1, it has 4 Ba at 2.49 Å and 4 F at 3.03 Å, where F had 4 Ba at 2.62 Å and 4 F at 2.93 Å.", "The remaining notes are on the crystal's structure and ground state.", "At its size, the gap in r²SCAN is typically 20 to 40% too narrow, by our tests, and can be under half the real one."]}, "run_times": {"this_property": ["Our DFT code, r²SCAN single point (8 atoms, 64 k-points): 8 s on 4 vCPUs (AMD EPYC).", "Our DFT code, HSE06 single point (8 atoms, 147 k-points): 25 s on 16 vCPUs (Intel Xeon).", "Our DFT code, r²SCAN single point with band energies (8 atoms, 147 k-points, bands at 4 k-points): 6 s on 4 vCPUs (Intel Xeon).", "Our DFT code, r²SCAN DFPT Γ-point phonons, permittivity and Born charges with their ground state (8 atoms, 256 k-points, further k-points of its own for the field's response): 48 s on 16 vCPUs (AMD EPYC).", "pydefect, finite-size charge corrections, 7 runs: 2 to 4 s each on 4 vCPUs (Intel Xeon), summing to 16 s.", "Its runs, timed or not, include those on the perfect crystal, and any on an element, but not those behind its hull of competing phases."]}}